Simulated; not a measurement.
{"formula": "Ba2CaSn2", "space_group": "C2/m", "property": "electric field gradients and quadrupole couplings", "method": {"name": "r²SCAN", "program": "dft", "known_error": "In our tests on 74 crystals, 83 quadrupole couplings of various elements lay typically 10% from the measured ones, and within 25% four times in five, though small ones can be far off."}, "notes": ["The gradients are for atoms at rest. Vzz is the tensor's principal value of largest size. A coupling is the size of eQVzz/h, for the isotope's tabulated quadrupole moment Q (Stone, IAEA, INDC(NDS)-0833, 2021). A site's number counts its element's sites in the structure's order.", "Spin–orbit coupling is left out, which can move the gradients at and beside Sn. In our tests it moved some heavy elements' by next to nothing, and Bi's in Bi₂Se₃ by over half."], "caution": "Some of these results are doubtful; see the notes after them.", "structure": {"cell": {"a": 13.477, "b": 5.299, "c": 12.736, "beta": 119.91}, "sites": [["Ba", "4i", 0.0152, 0, 0.1812], ["Ba", "4i", 0.1759, 0, 0.5944], ["Ca", "4i", 0.2832, 0, 0.1293], ["Sn", "4i", 0.3718, 0, 0.9325], ["Sn", "4i", 0.4844, 0, 0.611]], "relaxed_in": "r²SCAN", "starting_structure": "a calculated one from the Alexandria database"}, "values": {"sites": {"Ba1": {"Vzz_1e21_V_per_m2": 13.2, "asymmetry": 0.01, "Vzz_axis": "at 73° to its shortest bond (to Sn)", "isotope": "137Ba", "quadrupole_coupling_size_MHz": 75.1, "highest_NQR_line_MHz": 37.5}, "Ba2": {"Vzz_1e21_V_per_m2": -4.02, "asymmetry": 0.01, "Vzz_axis": "at 55° to its shortest bond (to Sn)", "isotope": "137Ba", "quadrupole_coupling_size_MHz": 22.9, "highest_NQR_line_MHz": 11.5}, "Ca": {"Vzz_1e21_V_per_m2": -1.14, "asymmetry": 0.37, "isotope": "43Ca", "quadrupole_coupling_size_MHz": 1.13, "highest_NQR_line_MHz": 0.238}, "Sn1": {"Vzz_1e21_V_per_m2": 23.2, "asymmetry": 0.14}, "Sn2": {"Vzz_1e21_V_per_m2": 20.0, "asymmetry": 0.18}}}, "ground_state": {"method": "r²SCAN", "program": "dft", "energy_above_hull_meV_per_atom": 71, "magnetic_order": "none"}, "notes_on_the_results": {"notes": ["At Ca, Sn1 and Sn2, a coarser mesh of k-points may change the gradient by up to a quarter, or by 0.04 × 10²¹ V/m² where it is small.", "The remaining notes are on the crystal's structure and ground state.", "The ground state's bands, in r²SCAN, touch or overlap only slightly, and that functional can close a real gap."]}, "run_times": {"this_property": ["r²SCAN single point with electric field gradients, 2 runs (10 atoms): 20 s (480 k-points) and 35 s (1,080 k-points) on 16 vCPUs (AMD EPYC)."]}}